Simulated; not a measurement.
{"formula": "Ba3Cu2Zn2As4", "space_group": "P-3m1", "property": "quasiparticle band gap", "method": {"name": "G₀W₀ from HSE06 with the DFT code's correction for the incomplete basis, without phonons or spin–orbit coupling", "program": "The DFT code, with the basis correction from", "known_error": "In our tests on 40 compounds of Cu, G₀W₀ from HSE06 with the basis correction and the self-energy's diagonal alone missed 27 measured band gaps by 0.2 eV on average (by 5% in the median) and by 0.9 at worst, and was too wide in 20 and too narrow in 7. It lay from 0.15 eV above to 0.96 eV above the 13 measured optical gaps, which excitons can lower, and differed from them by 14% in the median. Spin–orbit coupling was included in 1 of those tests."}, "caution": "The crystal's structure or ground state is in some doubt; see the notes after the results.", "structure": {"cell": {"a": 4.295, "c": 16.722}, "sites": [["Ba", "1a", 0, 0, 0], ["Ba", "2c", 0, 0, 0.2753], ["Cu", "2d", "1/3", "2/3", 0.1381], ["Zn", "2d", "1/3", "2/3", 0.5566], ["As", "2d", "1/3", "2/3", 0.4027], ["As", "2d", "1/3", "2/3", 0.8624]], "relaxed_in": "r²SCAN+rVV10", "starting_structure": "a calculated one from the Alexandria database"}, "values": {"band_gap_eV": 0.65, "gap_type": "direct, or nearly so", "valence_top_at": "Γ", "conduction_bottom_at": "Γ", "least_direct_gap_eV": 0.65, "numerical_error_eV": 0.25, "quasiparticle_weight_at_valence_top": 0.77, "quasiparticle_weight_at_conduction_bottom": 0.79, "gap_between_the_same_states_in_HSE06_eV": 0.43, "gap_between_the_same_states_with_bare_exchange_eV": 5.8}, "ground_state": {"method": "r²SCAN+rVV10", "program": "dft", "energy_above_hull_meV_per_atom": 21, "band_gap_eV": 0.0, "magnetic_order": "none"}, "notes_on_the_results": {"notes": ["Other k-points, in another valley or along a flat band, lie so near an edge in energy that whether the gap is direct is too close to tell. Taken at face value, the conduction band is 0.02 eV higher at L than at Γ.", "On 36 k-points, with the screening and the empty bands cut off at 100 eV, G₀W₀'s gap is an unconverged 0.43 eV between the final edge states. Extrapolating the mesh, from 16 and 36 points, changes that by +0.01 eV. The DFT code's own correction for the incomplete basis, taken from two further runs on that finer mesh, one without it and one with it and with the program's own choice of bands and screening cutoff, changes it by +0.21 eV. The numerical error is about ±0.25 eV, mostly from the basis. The basis's share of that error isn't measured for this crystal, but is taken as 40% of the correction, and at least 0.25 eV.", "The compact d levels of Cu and Zn converge very slowly with the basis in GW, so where they form a band edge, the gap rests on the DFT code's correction for that basis, and may be off by a few tenths of an eV. Its accuracy isn't established for Zn, where the error may be larger.", "As is usual, this G₀W₀ takes only the self-energy's diagonal, and linearises the quasiparticle equation. The weights Z are from the runs without the basis correction.", "The DFT code gives the quasiparticle levels and their correction for the basis, and our own scripts extrapolate them in k-points and interpolate them onto a denser mesh of k-points.", "The remaining notes are on the crystal's structure and ground state.", "The ground state's bands, in r²SCAN+rVV10, touch or overlap only slightly, and that functional can close a real gap."]}, "run_times": {"this_property": ["G₀W₀@HSE06 quasiparticle energies with their ground state (11 atoms, 16 k-points, 683 bands, 100 eV screening cutoff): 98 s on 4 vCPUs (Intel Xeon).", "G₀W₀@HSE06 quasiparticle energies with their ground state (11 atoms, 36 k-points, 683 bands, 100 eV screening cutoff): 35 s on 16 vCPUs (Intel Xeon).", "r²SCAN+rVV10 single point with band energies (11 atoms, 225 k-points, bands at 7 k-points): 17 s on 4 vCPUs (Intel Xeon).", "G₀W₀@HSE06 quasiparticle energies without the basis correction, with their ground state (11 atoms, 36 k-points, 683 bands, 100 eV screening cutoff): 2.0 min on 4 vCPUs (Intel Xeon).", "G₀W₀@HSE06 quasiparticle energies with the basis correction, with their ground state (11 atoms, 36 k-points, 426 bands, 100 eV screening cutoff): 1.9 min on 4 vCPUs (Intel Xeon).", "r²SCAN single point, 2 runs (11 atoms): 7 s (36 k-points) and 24 s (441 k-points) on 4 vCPUs (AMD EPYC).", "r²SCAN single point with band energies, 2 runs (11 atoms, 225 k-points): 14 s (bands at 111 k-points) and 25 s (bands at 308 k-points) on 16 vCPUs (AMD EPYC).", "r²SCAN single point with band energies, 2 runs (11 atoms, 225 k-points): 13 s (bands at 8 k-points) and 13 s (bands at 6 k-points) on 4 vCPUs (AMD EPYC).", "Together these used 47 vCPU-minutes."]}}